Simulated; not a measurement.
{"formula": "Ba3ZnNb2O9", "space_group": "P-3m1", "property": "vacancy", "of": {"defect": "Nb vacancy", "charge": 0}, "method": {"name": "r²SCAN supercell, relaxed in a fixed cell", "program": "our DFT code", "known_error": "In 25 pure metals the vacancy's energy was 0.3 eV from the measured one on average and up to 1.1 eV off, and five vacancies other than O's in compounds with a gap were 0.2 to 1.1 eV too low; no alloy or metallic compound was checked, and of magnetic compounds only two oxides, whose O vacancies were 0.3 and 0.9 eV too high."}, "notes": ["It is in a supercell of 90 atoms that repeats every 10.0 Å.", "In the compound the chemical potential of Nb is at most its element's, and wherever it is lower, the vacancy costs less by as much.", "Only the neutral defect was calculated, though in a crystal with a gap a charged one may cost less.", "The remaining notes are on the crystal's structure and ground state.", "In a wide-gap oxide of Ti, V, Nb, Ta, Mo or W, the gap in r²SCAN is typically 0 to 15% below the measured edge of absorption, by our tests."], "caution": "Some of these results are doubtful; see the notes after them.", "structure": {"cell": {"a": 5.789, "c": 7.11}, "sites": [["Ba", "1a", 0, 0, 0], ["Ba", "2d", "1/3", "2/3", 0.3352], ["Zn", "1b", 0, 0, 0.5], ["Nb", "2d", "1/3", "2/3", 0.8227], ["O", "3e", 0.5, 0, 0], ["O", "6i", 0.1722, 0.8278, 0.6757]], "relaxed_in": "r²SCAN", "starting_structure": "a calculated one from the Materials Project"}, "values": {"formation_energy_with_its_atom_put_in_its_element_eV": 13.7, "the_same_with_no_atom_moved_eV": 18.52, "element_as": "bcc Nb (space group Im-3m)", "change_of_net_moment_muB": 1.0, "is_lower_by_another_search": true}, "ground_state": {"method": "r²SCAN", "program": "our DFT code", "energy_above_hull_meV_per_atom": 0, "magnetic_order": "none"}, "notes_on_the_results": {"notes": ["Those differ slightly, which adds to the error of any difference between the runs, and can by itself fail a check.", "Relaxing moves the nearest atoms: 6 O by between 1.25 Å inwards and 0.23 Å outwards. The distances that shorten by 0.4 Å or more, to under 3.6 Å, are 2 O–O from 2.80 to 1.35 Å, 1 Ba–O from 4.96 to 3.40 Å, 1 O–O from 2.80 to 2.24 Å and 1 O–O from 4.01 to 2.76 Å.", "The crystal's gap in r²SCAN is 3.36 eV, and the vacancy leaves 1.0 empty states in it, about 1.1 eV above the valence band. Its filled levels lie up to about 0.1 eV above the valence band.", "Many real oxides, nitrides and halides trap a hole on one or two anions beside a cation's vacancy, and a functional without exact exchange tends to spread it. So such a vacancy's empty levels may lie much deeper in the gap, and nothing here shows that it is a shallow acceptor.", "A learned potential (PET-OMat) gave DFT its first guess. It also pushed the atoms around this vacancy to look for other minima, and the lowest that it reached in that way led DFT to the form that counts. Such a search can miss a still lower one. Seven further starting structures for DFT had a new bond or two between the vacancy's anions, or one anion moved into the empty site. Those gave no clearly lower form. Also relaxed: the same site from a starting structure with bonded anions, 0.89 eV higher (its largest move is O's 0.84 Å and its shortest new contact is O–O at 1.23 Å); the same site from a starting structure with bonded anions, 0.90 eV higher (its largest move is O's 1.59 Å, its shortest new contact is O–O at 1.37 Å and its highest filled level lies about 0.8 eV above the valence band); the same site from a starting structure with an anion in the empty site, 1.04 eV higher (its largest move is O's 1.98 Å, its shortest new contact is O–O at 1.39 Å and its highest filled level lies about 0.7 eV above the valence band); the same site from a starting structure with bonded anions, 1.24 eV higher; the same site from a starting structure with bonded anions, 2.08 eV higher; the same site from a starting structure with bonded anions, 2.88 eV higher; the same site from the undistorted crystal, 3.37 eV higher.", "Our separate study of its charges, by VASP in the same functional, gave the neutral vacancy 13.24 eV against its element. So a lower form may have been missed here, though that study's supercell and single k-point may account for a few tenths of an eV."]}, "run_times": {"this_property": ["The learned potential PET-OMat, relaxations of a supercell with a vacancy (89 atoms, 1 defect position): 3.0 min on 16 vCPUs (AMD EPYC).", "Our DFT code, r²SCAN relaxation in a fixed cell, 19 runs (2×2×2 k-mesh): from 31 s (89 atoms, 9 steps) to 2.5 min (89 atoms, 16 steps) on 16 vCPUs (AMD EPYC), summing to 31 min.", "Our DFT code, r²SCAN single point, 20 runs (89 atoms, spin-polarised): from 28 s to 1.9 min (both of those: 2×2×2 k-mesh) on 16 vCPUs (AMD EPYC), summing to 19 min.", "Our DFT code, r²SCAN single point, 2 runs (15 atoms): 9 s (48 k-points) and 12 s (108 k-points) on 4 vCPUs (AMD EPYC).", "Our DFT code, r²SCAN single point, 2 runs (89 atoms, 2×2×2 k-mesh, spin-polarised): 4.0 to 5.3 min each on 16 vCPUs (AMD EPYC).", "Together these used 17 vCPU-hours.", "Its runs, timed or not, include those on the perfect crystal, but not any shared ones behind its element's energy."]}}